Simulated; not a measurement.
{"formula": "CuRhTe4", "space_group": "P2/m", "property": "optical response and colour of a metal", "method": {"name": "r²SCAN+rVV10", "program": "dft", "known_error": "In our tests on 21 metals, its reflectance near 633 nm missed the measured one by 4 percentage points in the median, but by 19 to 28 in copper, TiN and AuAl₂, and in an earlier test by 38 in VN."}, "notes": ["The spectrum is that of independent particles, without local fields or spin–orbit coupling. The free electrons' damping isn't calculated, but taken as 0.1 eV. The transitions between bands are smeared by 0.1 eV, and their lifetimes, which would smooth peaks and dips, are left out.", "A reflectance is a flat surface's at normal incidence, and the colour is that of its mirror reflection in daylight. They and ε are means over polarisations. The film is free-standing and has that mean ε, and the sunlight is AM1.5G. The sphere is far smaller than the wavelength, and a value for a range is a mean over photon energy.", "The lowest plasmon is taken as the first energy at which ε₁ rises through zero with an ε₂ under 2, or under 5 if that zero is sharp. The strongest peak of energy loss can lie far higher. Over 8 eV ε₁ often grazes zero, so the plasmon can be many eV wide, and another zero could have counted. Its energy hasn't been tested against measurement."], "values": {"unscreened_plasma_energy_of_free_electrons_eV": 2.78, "least_unscreened_plasma_energy_over_polarisations_eV": 1.82, "polarisation_of_plasmon_and_onset": "in the direction in which the crystal conducts best", "lowest_plasmon_eV": 18.41, "interband_onset_eV": null, "reflectance_percent": {"450 nm": 55, "550 nm": 58, "633 nm": 57, "650 nm": 57}, "permittivity_at_633_nm": {"ε1": 4.5, "ε2": 25}, "interband_ε2": {"0.5 eV": 16, "0.75 eV": 34, "1 eV": 32, "1.25 eV": 27, "1.5 eV": 25, "2 eV": 25, "3 eV": 14, "5 eV": 6.3}, "colour_CIELAB": {"L*": 80, "a*": -1, "b*": 3, "C*": 3}, "sunlight_absorbed_by_an_opaque_piece_percent": 44, "daylight_through_a_10_nm_film_percent": 20, "width_of_hyperbolic_range_eV": 0.0, "absorption_of_a_small_sphere_in_water_um2_per_um3": {"400 to 700 nm": 16, "700 to 1350 nm": 4.0}, "mean_interband_ε2_from_800_to_2500_nm": 28}, "structure": {"cell": {"a": 5.322, "b": 3.961, "c": 7.075, "beta": 89.01}, "sites": [["Cu", "1a", 0, 0, 0], ["Rh", "1f", 0, 0.5, 0.5], ["Te", "2m", 0.284, 0, 0.6274], ["Te", "2n", 0.2204, 0.5, 0.1622]], "relaxed_in": "r²SCAN+rVV10", "starting_structure": "a calculated one from the Alexandria database"}, "ground_state": {"method": "r²SCAN+rVV10", "program": "dft", "energy_above_hull_meV_per_atom": 9, "magnetic_order": "none"}, "notes_on_the_results": {"notes": ["The free electrons' plasma energy is 2.78 eV (3.3 along b, 3.0 at 38° from a and 1.8 at 39° from c). The plasmon is given for light polarised in the direction in which the crystal conducts best. That polarisation's ε₁ first rises through zero at 0.42 eV, but with an ε₂ of 27 that is too damped to count as a plasmon. The lowest zero that is sharp, or has little loss, is the plasmon at 18.41 eV.", "Up to 8 eV, the mean ε₂ of the transitions between bands has a local peak of 34 at 0.8 eV. For light polarised in the direction in which the crystal conducts best, the ε₂ of the transitions between bands is already over 1 at 0.3 eV, the lowest energy that is looked at, so no onset is given. A clear window, in which it stays under 1 just above the plasmon, is looked for only where the plasmon lies under 5 eV.", "At 633 nm, by axis, ε is −4.3 + 22i along b, −1.5 + 25i at 38° from a and 19 + 29i at 39° from c. Depending on the polarisation, the reflectance runs from 55 to 59%, a contrast of 4 points.", "The absorption of a small sphere of it in water has no strong, clear peak between 0.5 and 5 eV, but rises to 65 μm² per μm³ by 5 eV. The sphere's plasmon needs ε₁ near −3.5 and a small ε₂.", "From 4.18 eV to 6.57 eV, ε₁ is negative for one polarisation and positive for another, and that is the widest of several such stretches. But to count as hyperbolic it has to be larger in size than ε₂ in both, and no such range is 0.05 eV wide. Within that stretch it comes nearest at 4.92 eV, where ε is −2.2 + 5.5i at 21° from a and 2.1 + 5.8i along b."]}, "run_times": {"this_property": ["r²SCAN+rVV10 single point with independent-particle optics (6 atoms, 384 k-points, 47 empty bands, k·p interpolation between the k-points): 63 min on 4 vCPUs (AMD EPYC)."]}}